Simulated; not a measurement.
{"formula": "Ca4SnTe5", "space_group": "I4/mmm", "property": "refractive index and optical absorption", "method": {"name": "r²SCAN+rVV10 by independent particles, moved to HSE06's gap, without excitons, local fields, phonons or spin–orbit coupling", "program": "dft", "known_error": "In our tests on 54 crystals with direct gaps over 1.2 eV, it missed the refractive index measured below the gap by 3% on average, while Abbe numbers were about a quarter too high, and absorption near the edge was often only half the measured."}, "notes": ["If p, d or f levels of Te form a band edge, spin–orbit coupling mixes them, which can shrink the spread between polarisations.", "The onsets share the error of HSE06's gap. In our tests on 150 semiconductors to which it gave 1 to 4 eV, HSE06 missed the measured gap by 0.3 eV on average, and was up to about 1 eV too narrow in ionic ones.", "Coordinates of k are in the reciprocal axes of the conventional cell.", "The remaining notes are on the crystal's structure and ground state.", "Without spin–orbit coupling, a narrow gap in r²SCAN+rVV10 of a compound of Sb, Te, Hg or Tl can be too wide as well as too narrow.", "With spin–orbit coupling a gap in r²SCAN+rVV10 is usually too narrow, so it needn't be nearer the real one than the gap without."], "caution": "Some of these results are doubtful; see the notes after them.", "structure": {"cell": {"a": 4.487, "c": 31.831}, "sites": [["Ca", "4e", 0, 0, 0.2003], ["Ca", "4e", 0, 0, 0.3999], ["Sn", "2a", 0, 0, 0], ["Te", "2b", 0, 0, 0.5], ["Te", "4e", 0, 0, 0.1001], ["Te", "4e", 0, 0, 0.3]], "relaxed_in": "r²SCAN+rVV10", "starting_structure": "a calculated one from the Alexandria database"}, "values": {"refractive_index_at_long_wavelengths": 3.25, "electronic_permittivity": 10.7, "refractive_index_at_589_nm": 2.27, "refractive_index_at_589_nm_by_polarisation": {"across c": 1.83, "along c": 3.14}, "birefringence_at_long_wavelengths": 0.706, "birefringence_at_589_nm": 1.311, "abbe_number": null, "onset_of_direct_absorption_at_1_per_μm_eV": 1.01, "onset_above_band_gap_eV": 0.0, "onset_of_direct_absorption_at_10_per_μm_eV": 1.42, "direct_absorption_at_589_nm_per_μm": 36, "efficiency_of_an_ideal_solar_cell_0.5_μm_thick_by_direct_absorption_percent": 31.0}, "ground_state": {"method": "r²SCAN+rVV10", "program": "dft", "energy_above_hull_meV_per_atom": 9, "magnetic_order": "none"}, "notes_on_the_results": {"notes": ["Every transition is moved up by 0.17 eV, which makes the least direct gap 1.01 eV, as in HSE06. That is also its band gap.", "The transition across r²SCAN+rVV10's least direct gap, at the zone-boundary point k = (0.5, 0, 0.5), is allowed: its Kane energy 2|p|²/m is 2.51 eV, as a mean over polarisations (3.8 across c and 0.00 along c).", "Some polarisation reaches 1 per μm at 1.01 eV, and at 2.45 eV all of them do, a spread of 1.44 eV. By axis, it is first reached at 1.01 eV across c and 2.45 eV along c.", "Up to 8 eV, the mean ε₂, smoothed, has peaks of 14 at 1.8 eV and 15 at 4.0 eV.", "Light of 589 nm lies above the direct gap, so the index there is the real part of a complex one, which we haven't tested and which can change fast with the wavelength. The mean index doesn't rise from 656 nm to 486, where it is 3.32 and 2.62, so it has no Abbe number.", "The mean indices, the absorption, its onsets and the efficiency are from n and k averaged over the three principal polarisations, whose permittivities are the eigenvalues of the complex tensor. The electronic permittivity is the mean of those eigenvalues in the static limit, and so needn't be the mean index squared. At 589 nm the three polarisations have indices of 1.83, 1.83 and 3.14, and coefficients 4πk/λ of 54, 54 and 0.01 per μm. Where the polarisations differ much, a real film or powder can be far from their mean, depending on its grains' size and orientation. Strong transitions at lower photon energies push at least one polarisation's ε₁ near or below zero there. Local fields and those transitions' lifetimes would move and weaken that resonance, so the values at this wavelength are only rough.", "Sunlight (AM1.5G) offers 47.7 mA/cm² above the band gap of 1.01 eV, of which a film 500 nm thick on a mirror, with no reflection at its front, absorbs 46.9. With only the radiative loss of a perfect absorber with that gap, a film's efficiency would be 31.0%.", "Spin–orbit coupling, which is left out, narrows the least direct gap by 0.14 eV, and may move the onsets by as much."]}, "run_times": {"this_property": ["HSE06 single point with band energies (10 atoms, 49 k-points, bands at 6 k-points): 31 s on 16 vCPUs (AMD EPYC).", "r²SCAN+rVV10 single point with independent-particle optics, 2 runs (10 atoms, 128 k-points): 28 s (1 k-point for the optics, 37 empty bands) and 7.7 min (76 empty bands) on 4 vCPUs (AMD EPYC).", "Together these used 41 vCPU-minutes."]}}